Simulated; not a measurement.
{"formula": "YIrGa3", "space_group": "Pm-3m", "property": "electric field gradients and quadrupole couplings", "method": {"name": "r²SCAN", "program": "dft", "known_error": "These runs use's own PAW data, which differ from the ground state's."}, "notes": ["The gradients are for atoms at rest. Vzz is the tensor's principal value of largest size. A coupling is the size of eQVzz/h, for the isotope's tabulated quadrupole moment Q (Stone, IAEA, INDC(NDS)-0833, 2021). A site's number counts its element's sites in the structure's order.", "Spin–orbit coupling is left out, which can move the gradients at and beside Ir. In our tests it moved some heavy elements' by next to nothing, and Bi's in Bi₂Se₃ by over half."], "structure": {"cell": {"a": 6.387}, "sites": [["Y", "3c", 0, 0.5, 0.5], ["Ir", "3d", 0.5, 0, 0], ["Ga", "1b", 0.5, 0.5, 0.5], ["Ga", "8g", 0.2105, 0.2105, 0.2105]], "relaxed_in": "r²SCAN", "starting_structure": "a calculated one from the Alexandria database"}, "values": {"sites": {"Y": {"Vzz_1e21_V_per_m2": 7.6, "asymmetry": 0.0}, "Ir": {"Vzz_1e21_V_per_m2": 11.7, "asymmetry": 0.0, "Vzz_axis": "along ⟨100⟩", "isotope": "191Ir", "quadrupole_coupling_size_MHz": 231, "highest_NQR_line_MHz": 115}, "Ga1": {"Vzz_1e21_V_per_m2": 0.0}, "Ga2": {"Vzz_1e21_V_per_m2": 8.87, "asymmetry": 0.0, "isotope": "69Ga", "quadrupole_coupling_size_MHz": 36.7, "highest_NQR_line_MHz": 18.3}}}, "ground_state": {"method": "r²SCAN", "program": "dft", "energy_above_hull_meV_per_atom": 42, "magnetic_order": "none"}, "notes_on_the_results": {"notes": ["Among the atoms of Ir, Vzz lies along 3 different directions.", "By Löwdin's projections in the DFT code, Ir's d orbitals hold 8.06 electrons, and dxy + dx²−y² − (dxz + dyz)/2 − dz² is +0.16, with z along the axis of Vzz. These counts move charge from anions to cations, so they compare only between sites with like neighbours, and to about 0.03 electron. A positive imbalance makes Vzz more positive, but uneven p orbitals, which aren't counted, often outweigh it.", "The gradient at Ir is less sure than the known error says.", "At Y and Ga2, a coarser mesh of k-points may change the gradient by up to a quarter, or by 0.04 × 10²¹ V/m² where it is small."]}, "run_times": {"this_property": ["r²SCAN single point with electric field gradients (15 atoms, 686 k-points): 48 s on 4 vCPUs (Intel Xeon).", "r²SCAN single point with electric field gradients on a coarser k-mesh as a check (15 atoms, 500 k-points): 25 s on 4 vCPUs (Intel Xeon).", "r²SCAN single point (15 atoms, 500 k-points): 24 s on 4 vCPUs (AMD EPYC).", "Together these used 6.5 vCPU-minutes."]}}